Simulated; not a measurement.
{"formula": "Hf2ZrCu4Ge4", "space_group": "Immm", "property": "band gap", "method": {"name": "HSE06, without phonons or spin–orbit coupling", "program": "dft", "known_error": "In our tests HSE06 closed several narrow gaps, of up to 0.3 eV, and an optical one of 0.75 eV. A zero can also be false where the real crystal has a lower symmetry."}, "structure": {"cell": {"a": 3.965, "b": 6.512, "c": 13.2}, "sites": [["Hf", "4i", 0, 0, 0.3763], ["Zr", "2b", 0, 0.5, 0.5], ["Cu", "8l", 0, 0.1932, 0.1714], ["Ge", "4g", 0, 0.3015, 0], ["Ge", "4j", 0.5, 0, 0.2169]], "relaxed_in": "r²SCAN", "starting_structure": "a calculated one from the Open Quantum Materials Database"}, "values": {"band_gap_eV": 0.0}, "ground_state": {"method": "r²SCAN", "program": "dft", "energy_above_hull_meV_per_atom": 36, "band_gap_eV": 0.0, "band_gap_with_spin_orbit_eV": 0.0, "magnetic_order": "none"}, "run_times": {"this_property": ["HSE06 single point with band energies (11 atoms, 80 k-points, bands at 9 k-points): 34 s on 16 vCPUs (AMD EPYC)."]}}